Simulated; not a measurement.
{"formula": "Cu10Sn3", "space_group": "P6_3/m", "property": "plasma frequency and Fermi velocity", "method": {"name": "r²SCAN", "program": "The DFT code and BoltzTraP2 26.3.1", "known_error": "In our tests on 28 metals, its plasma frequencies missed the measured ones by 13% in the median and were mostly too high, most of all in the magnets Fe and FeSn, at 1.7 and 2.6 times the measured."}, "notes": ["BoltzTraP2 interpolated the bands from 3706 irreducible k-points. The sums over the Fermi surface are at 300 K, without spin–orbit coupling. The plasma frequency is Drude's, unscreened. All electrons are taken to have one mean free path λ, which isn't calculated. Correlations that make electrons heavier are left out.", "The remaining notes are on the crystal's structure and ground state.", "A measured crystal that otherwise matches it is reported with a distortion to a lower symmetry, which the calculated one lacks.", "r²SCAN puts grey tin, the reference for Sn, about 0.1 eV per atom too far below white tin, the metal (against the real difference in Mehl et al., arXiv:2010.07168). So a metal's formation energy can be about 0.1 eV too high for each Sn atom, as our fit to measured intermetallics also finds, with a wide scatter. That changes its energy above the hull only where elemental Sn is a competing phase."], "values": {"plasma_frequency_eV": 5.92, "rms_fermi_velocity_1e5_m_per_s": 9.7, "resistivity_times_mean_free_path_1e-16_ohm_m2": 14.2, "lowest_plasma_frequency_eV": 5.62, "highest_plasma_frequency_eV": 6.06, "resistivity_times_mean_free_path_along_best_axis_1e-16_ohm_m2": 14.0, "resistivity_times_mean_free_path_along_worst_axis_1e-16_ohm_m2": 14.5}, "structure": {"cell": {"a": 7.275, "c": 7.867}, "sites": [["Cu", "2b", 0, 0, 0], ["Cu", "2c", "1/3", "2/3", 0.25], ["Cu", "4f", "1/3", "2/3", 0.5768], ["Cu", "12i", 0.0277, 0.3571, 0.0837], ["Sn", "6h", 0.3173, 0.2948, 0.25]], "relaxed_in": "r²SCAN", "starting_structure": "a measured one from the Crystallography Open Database"}, "ground_state": {"method": "r²SCAN", "program": "dft", "energy_above_hull_meV_per_atom": 31, "magnetic_order": "none"}, "notes_on_the_results": {"notes": ["The plasma frequency is 6.06 eV in the ab plane and 5.62 along c, with a root mean square of 5.92. On their own k-mesh, these sums have 0.20 states per eV and atom at the Fermi level.", "The resistivity times λ is 14.0 × 10⁻¹⁶ Ω m² in the ab plane and 14.5 along c, with a harmonic mean of 14.2.", "The remaining notes are on the crystal's structure and ground state.", "The crystal's relaxation began in space group P6_3 with 26 atoms in the primitive cell, and ended within 0.03 Å of the higher symmetry of space group P6_3/m."]}, "run_times": {"this_property": ["r²SCAN single point with band energies, 24 runs (26 atoms, 180 k-points): from 25 s (bands at 36 k-points) to 98 s (bands at 370 k-points) on 16 vCPUs (AMD EPYC), summing to 28 min.", "BoltzTraP2, band interpolation and Boltzmann transport, 5 runs (26 atoms): from 10 s (8 bands, 36 irreducible k-points) to 20 s (8 bands, 1,260 irreducible k-points) on 4 vCPUs (AMD EPYC), summing to 69 s.", "BoltzTraP2, band interpolation and Boltzmann transport (26 atoms, 8 bands, 3,706 irreducible k-points): 67 s on 32 vCPUs (AMD EPYC).", "Together these used 8.1 vCPU-hours."]}}